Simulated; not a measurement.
{"material": "amorphous B₁O₀.₃₃N₀.₇₈ on Si", "family": "amorphous insulators on silicon, germanium and other cubic channels", "design": {"channel": "Si", "host": "B", "guest": null, "share": 0.2, "nitrogen": 0.7}, "what": "one periodic stack of amorphous B₁O₀.₃₃N₀.₇₈ and Si(001), with two interfaces", "formula": "B81N71O31Si88", "method": "A stack is periodic, with two abrupt interfaces on Si(001), and has no native oxide, interlayer, hydrogen or fixed charge. The insulator has just enough extra anions to take the electrons of the faces' cut bonds. The insulator was melted and quenched between the faces by the learned potential PET-MAD, with every mass set to 25 u, under restraints that keep the channel whole, its back bonds free of anions, the anions apart and the film unpolarised. Then r²SCAN relaxed it for up to about eight steps at one k-point, with the channel's inner planes held, and lined up the two sides by the potentials at their atoms. The insulator's edges are medians over 6 cells of the glass alone, which PET-MAD quenched and r²SCAN relaxed. They are from PBE0 with 1/ε∞ of exact exchange, in one snapshot of PET-MAD's zero-point and 300 K vibrations. The channel's edges are HSE06's at r²SCAN's lattice, with the valence edge raised as spin–orbit coupling raises r²SCAN's. The code is our DFT code, but for the channel's lattice and spin–orbit shift and the glass's ε∞, which are VASP's.", "check_against_measurements": {"summary": "This method failed its check, against internal photoemission from one group on 12 channels and photoemission from seven groups on silicon. Between channels, a change in the insulator's conduction edge over the channel's valence edge was 0.68 eV off (root mean square), where 0.5 was allowed and predicting no change gives 0.70. A change of insulator was 0.69 eV off for electrons, against 0.64, and 0.87 for holes, against 0.92. Without silica, both were about twice as far off as predicting no change. Against internal photoemission, the conduction edges of insulators other than silica lay 0.5 eV too low on silicon, on average, and 0.5 eV too high on germanium. Barriers for holes were 0.7 eV too high on average, and Al₂O₃'s and HfO₂'s on silicon 0.9 to 2.3 eV too high. Nine of the alloy channels weren't compared, SiGe among them. The channel's gap, which the barrier for electrons subtracts, is unchecked, as are the density, the permittivity and the bonds.", "properties": {}}, "caveats": ["The potential feels no long-range field, and it sets where the ions near the interface end up, and so the interface's dipole. Melting eight pairs again in r²SCAN moved their mean barriers by up to 0.7 eV, and the standard errors leave that out.", "A stack has a gap if r²SCAN gives it over 0.3 eV at its one k-point. The others are averaged in, and the mean is unsound if they are the majority.", "By our own rule, a cell is partly crystallised if its cations' strongest Bragg peak is over half a perfect crystal's. Glassy ones have 0.15 to 0.4 of it, and some lie between.", "The hybrid's gaps of these glasses can miss those of real films by about 2 eV either way. Silica's is 9.9 eV against a measured 8.9 (Afanas'ev and Stesmans, 2000)."], "this_stack": {"electron_barrier_ev": null, "hole_barrier_ev": null, "r2scan_gap_at_one_k_point_ev": 0.03}, "mean_of_all_stacks": {"electron_barrier_ev": null, "hole_barrier_ev": null, "percent_with_a_gap": 0.0}, "partly_crystallised": false, "strongest_bragg_peak_of_the_cations": 0.139, "mean_atom_of_the_channel_faces": {"bonds_to_insulator_anions": 1.875, "bonds_to_insulator_cations": 0.312, "bonds_along_the_face": 0.0, "share_with_under_four_bonds": 0.0}, "largest_force_left_ev_angstrom": 0.078, "quench_ps": 13.8, "structure_from_learned_potential": {"lattice_angstrom": [[10.88, 0.0, 0.0], [0.0, 10.88, 0.0], [0.0, 0.0, 33.213]], "sites_fractional": [["Si", 0.9872, 0.9976, 0.4003], ["Si", 0.2757, 0.2776, 0.4127], ["Si", 0.9589, 0.4701, 0.419], ["Si", 0.2843, 0.7556, 0.4104], ["Si", 0.4796, 0.9765, 0.4108], ["Si", 0.7554, 0.2606, 0.407], ["Si", 0.4854, 0.5062, 0.3988], ["Si", 0.7936, 0.7671, 0.4096], ["Si", 0.1182, 0.3787, 0.3752], ["Si", 0.3751, 0.1249, 0.3705], ["Si", 0.1317, 0.8672, 0.3694], ["Si", 0.374, 0.6384, 0.3603], ["Si", 0.6189, 0.3713, 0.3658], ["Si", 0.8684, 0.1306, 0.3634], ["Si", 0.6261, 0.8666, 0.3723], ["Si", 0.8781, 0.6123, 0.3698], ["Si", 0.0041, 0.2558, 0.3283], ["Si", 0.2484, 0.0009, 0.3284], ["Si", 0.002, 0.7443, 0.3287], ["Si", 0.2428, 0.4971, 0.3287], ["Si", 0.4961, 0.2439, 0.3267], ["Si", 0.7439, 0.9952, 0.328], ["Si", 0.5098, 0.756, 0.3252], ["Si", 0.7475, 0.4995, 0.3275], ["Si", 0.125, 0.125, 0.2866], ["Si", 0.375, 0.375, 0.2866], ["Si", 0.125, 0.625, 0.2866], ["Si", 0.375, 0.875, 0.2866], ["Si", 0.625, 0.125, 0.2866], ["Si", 0.875, 0.375, 0.2866], ["Si", 0.625, 0.625, 0.2866], ["Si", 0.875, 0.875, 0.2866], ["Si", 0.0, 0.0, 0.2457], ["Si", 0.25, 0.25, 0.2457], ["Si", 0.0, 0.5, 0.2457], ["Si", 0.25, 0.75, 0.2457], ["Si", 0.5, 0.0, 0.2457], ["Si", 0.75, 0.25, 0.2457], ["Si", 0.5, 0.5, 0.2457], ["Si", 0.75, 0.75, 0.2457], ["Si", 0.125, 0.375, 0.2047], ["Si", 0.375, 0.125, 0.2047], ["Si", 0.125, 0.875, 0.2047], ["Si", 0.375, 0.625, 0.2047], ["Si", 0.625, 0.375, 0.2047], ["Si", 0.875, 0.125, 0.2047], ["Si", 0.625, 0.875, 0.2047], ["Si", 0.875, 0.625, 0.2047], ["Si", 0.0, 0.25, 0.1638], ["Si", 0.25, 0.0, 0.1638], ["Si", 0.0, 0.75, 0.1638], ["Si", 0.25, 0.5, 0.1638], ["Si", 0.5, 0.25, 0.1638], ["Si", 0.75, 0.0, 0.1638], ["Si", 0.5, 0.75, 0.1638], ["Si", 0.75, 0.5, 0.1638], ["Si", 0.125, 0.125, 0.1228], ["Si", 0.375, 0.375, 0.1228], ["Si", 0.125, 0.625, 0.1228], ["Si", 0.375, 0.875, 0.1228], ["Si", 0.625, 0.125, 0.1228], ["Si", 0.875, 0.375, 0.1228], ["Si", 0.625, 0.625, 0.1228], ["Si", 0.875, 0.875, 0.1228], ["Si", 0.0036, 0.0009, 0.0826], ["Si", 0.2489, 0.2493, 0.0819], ["Si", 0.9926, 0.5097, 0.0808], ["Si", 0.2455, 0.7539, 0.0815], ["Si", 0.4963, 0.0021, 0.083], ["Si", 0.7477, 0.2555, 0.0829], ["Si", 0.5036, 0.5007, 0.0822], ["Si", 0.7483, 0.7507, 0.0802], ["Si", 0.121, 0.3802, 0.0436], ["Si", 0.372, 0.1208, 0.0415], ["Si", 0.1278, 0.8836, 0.0391], ["Si", 0.3847, 0.6377, 0.0437], ["Si", 0.6314, 0.3811, 0.0401], ["Si", 0.8778, 0.1315, 0.0454], ["Si", 0.6177, 0.8803, 0.042], ["Si", 0.8724, 0.6325, 0.0352], ["Si", 0.9828, 0.2687, 0.0038], ["Si", 0.2792, 0.9759, 0.9967], ["Si", 0.9735, 0.7982, 0.9979], ["Si", 0.2793, 0.4858, 0.0112], ["Si", 0.4861, 0.2636, 0.0052], ["Si", 0.7602, 0.9989, 0.0066], ["Si", 0.4825, 0.7761, 0.9982], ["Si", 0.7625, 0.488, 0.993], ["O", 0.5287, 0.5998, 0.6504], ["N", 0.9121, 0.6488, 0.5253], ["O", 0.8177, 0.456, 0.6902], ["N", 0.1381, 0.6417, 0.6589], ["O", 0.7007, 0.7855, 0.7641], ["N", 0.0155, 0.8992, 0.7676], ["N", 0.358, 0.4166, 0.4292], ["N", 0.0033, 0.8136, 0.9472], ["B", 0.6791, 0.1288, 0.5992], ["N", 0.1416, 0.3544, 0.7784], ["N", 0.4796, 0.97, 0.5213], ["N", 0.961, 0.9647, 0.6159], ["N", 0.159, 0.2116, 0.8263], ["B", 0.7023, 0.26, 0.8787], ["B", 0.2388, 0.1042, 0.6447], ["N", 0.8979, 0.6287, 0.9213], ["B", 0.6873, 0.7481, 0.5809], ["O", 0.0124, 0.7995, 0.5666], ["N", 0.2327, 0.8106, 0.781], ["N", 0.8813, 0.8991, 0.4209], ["N", 0.7412, 0.1847, 0.8429], ["O", 0.7326, 0.2325, 0.6133], ["O", 0.1466, 0.1328, 0.6175], ["B", 0.6203, 0.8323, 0.7357], ["B", 0.6062, 0.319, 0.7621], ["N", 0.8649, 0.0592, 0.8932], ["O", 0.6993, 0.3892, 0.7468], ["B", 0.5322, 0.9711, 0.7869], ["N", 0.5053, 0.9128, 0.8822], ["B", 0.8786, 0.9432, 0.8744], ["N", 0.802, 0.6215, 0.8059], ["B", 0.2577, 0.5157, 0.4484], ["B", 0.8349, 0.0926, 0.8511], ["N", 0.2588, 0.6395, 0.4417], ["B", 0.4932, 0.0912, 0.6439], ["B", 0.9682, 0.3648, 0.9546], ["B", 0.6337, 0.1793, 0.8172], ["B", 0.0445, 0.4187, 0.7608], ["B", 0.3434, 0.8485, 0.7912], ["B", 0.729, 0.9155, 0.5794], ["N", 0.706, 0.535, 0.946], ["N", 0.1725, 0.0427, 0.8808], ["B", 0.1986, 0.9893, 0.9199], ["B", 0.561, 0.6855, 0.6758], ["N", 0.1917, 0.858, 0.9078], ["O", 0.1972, 0.0807, 0.683], ["N", 0.3531, 0.2445, 0.7826], ["B", 0.886, 0.5691, 0.7771], ["N", 0.8944, 0.9851, 0.8319], ["B", 0.6083, 0.5566, 0.6205], ["B", 0.2458, 0.099, 0.7207], ["N", 0.1651, 0.642, 0.8297], ["B", 0.922, 0.2211, 0.539], ["B", 0.9944, 0.9256, 0.8101], ["B", 0.901, 0.757, 0.5495], ["O", 0.1676, 0.8749, 0.607], ["B", 0.0778, 0.3642, 0.8897], ["N", 0.4216, 0.3907, 0.8425], ["N", 0.6702, 0.6246, 0.5897], ["N", 0.5489, 0.1071, 0.6049], ["N", 0.8693, 0.4835, 0.5767], ["N", 0.3758, 0.082, 0.7296], ["B", 0.0457, 0.9934, 0.4803], ["N", 0.8809, 0.386, 0.9848], ["N", 0.8788, 0.2625, 0.5065], ["B", 0.1576, 0.759, 0.82], ["B", 0.8197, 0.2844, 0.4696], ["B", 0.6329, 0.6408, 0.938], ["N", 0.5739, 0.3027, 0.8054], ["N", 0.6664, 0.6737, 0.8945], ["B", 0.1548, 0.1161, 0.4644], ["N", 0.5187, 0.1927, 0.5012], ["N", 0.7338, 0.0753, 0.963], ["N", 0.84, 0.8268, 0.8913], ["N", 0.3632, 0.094, 0.6321], ["B", 0.3622, 0.4211, 0.8797], ["N", 0.4609, 0.1479, 0.8914], ["N", 0.8327, 0.7314, 0.4606], ["O", 0.5825, 0.0697, 0.8058], ["N", 0.8648, 0.3502, 0.4324], ["N", 0.5392, 0.2384, 0.737], ["B", 0.8999, 0.0615, 0.59], ["B", 0.5978, 0.1554, 0.4659], ["N", 0.709, 0.2238, 0.4554], ["N", 0.3655, 0.1404, 0.5548], ["N", 0.1011, 0.8092, 0.7145], ["B", 0.3608, 0.4078, 0.953], ["O", 0.6262, 0.8547, 0.5955], ["O", 0.9596, 0.4741, 0.7876], ["N", 0.5917, 0.7648, 0.7014], ["O", 0.4744, 0.7062, 0.8533], ["B", 0.428, 0.3081, 0.8103], ["N", 0.7884, 0.8116, 0.5607], ["B", 0.657, 0.1799, 0.9503], ["B", 0.1284, 0.8368, 0.7559], ["B", 0.723, 0.3874, 0.7052], ["N", 0.9733, 0.1598, 0.5726], ["N", 0.1078, 0.4244, 0.8528], ["O", 0.6991, 0.7974, 0.8344], ["O", 0.8863, 0.6048, 0.7369], ["B", 0.1795, 0.5396, 0.8521], ["O", 0.2852, 0.5155, 0.9562], ["B", 0.4561, 0.0973, 0.5237], ["N", 0.0862, 0.8645, 0.836], ["B", 0.9101, 0.5005, 0.7143], ["N", 0.7678, 0.0407, 0.5839], ["B", 0.5862, 0.2109, 0.697], ["B", 0.5733, 0.6337, 0.8603], ["B", 0.1469, 0.1636, 0.8655], ["N", 0.5538, 0.0894, 0.682], ["N", 0.3774, 0.3724, 0.9932], ["N", 0.0551, 0.0583, 0.4424], ["N", 0.7369, 0.2233, 0.9181], ["N", 0.4504, 0.8833, 0.8082], ["B", 0.9385, 0.9564, 0.6564], ["N", 0.2792, 0.5252, 0.8841], ["B", 0.748, 0.5425, 0.8377], ["N", 0.6676, 0.4411, 0.6165], ["B", 0.1278, 0.3386, 0.821], ["N", 0.5567, 0.9486, 0.7442], ["B", 0.2991, 0.2555, 0.5491], ["B", 0.5632, 0.4034, 0.8423], ["N", 0.3954, 0.3564, 0.9164], ["N", 0.5569, 0.0658, 0.4399], ["B", 0.116, 0.7698, 0.9277], ["B", 0.7337, 0.7351, 0.7995], ["B", 0.4187, 0.1143, 0.5923], ["B", 0.472, 0.4491, 0.4529], ["B", 0.9902, 0.8932, 0.724], ["B", 0.7837, 0.5641, 0.9073], ["B", 0.945, 0.5344, 0.5478], ["O", 0.2155, 0.042, 0.9565], ["O", 0.3675, 0.3435, 0.5287], ["N", 0.35, 0.8063, 0.5622], ["N", 0.6126, 0.5325, 0.8362], ["B", 0.6837, 0.327, 0.6354], ["N", 0.535, 0.2194, 0.9584], ["B", 0.8962, 0.8477, 0.4602], ["B", 0.4192, 0.887, 0.5407], ["B", 0.4642, 0.2394, 0.9201], ["O", 0.1831, 0.4461, 0.4726], ["B", 0.4205, 0.19, 0.7509], ["B", 0.7536, 0.5096, 0.589], ["O", 0.0961, 0.2414, 0.895], ["B", 0.1218, 0.7227, 0.6862], ["N", 0.3754, 0.8688, 0.9825], ["O", 0.9712, 0.8979, 0.4902], ["N", 0.1764, 0.2828, 0.5622], ["B", 0.0123, 0.5663, 0.9238], ["B", 0.493, 0.0293, 0.7165], ["O", 0.554, 0.7015, 0.9617], ["B", 0.2576, 0.8376, 0.5841], ["N", 0.1537, 0.4782, 0.6012], ["B", 0.2095, 0.2262, 0.7819], ["B", 0.7968, 0.1085, 0.9254], ["B", 0.1451, 0.5572, 0.6294], ["O", 0.8085, 0.4976, 0.8707], ["B", 0.2342, 0.5662, 0.9205], ["B", 0.9038, 0.6377, 0.4828], ["O", 0.1392, 0.053, 0.5018], ["B", 0.0771, 0.4886, 0.4914], ["O", 0.8523, 0.8853, 0.9984], ["N", 0.0222, 0.4306, 0.9232], ["B", 0.0433, 0.8769, 0.5957], ["O", 0.5226, 0.413, 0.4864], ["B", 0.4707, 0.3125, 0.5075], ["B", 0.4831, 0.0308, 0.8875], ["B", 0.1049, 0.1915, 0.5845], ["N", 0.9839, 0.5445, 0.4647], ["N", 0.0603, 0.4758, 0.5336], ["N", 0.9175, 0.9453, 0.6944], ["O", 0.62, 0.3502, 0.8766], ["N", 0.657, 0.3072, 0.6784], ["B", 0.478, 0.8346, 0.8517], ["O", 0.0143, 0.4327, 0.7202], ["O", 0.3758, 0.8697, 0.4249], ["B", 0.1464, 0.9171, 0.8701], ["N", 0.1252, 0.638, 0.9265], ["B", 0.1324, 0.4149, 0.5651], ["B", 0.9087, 0.7599, 0.9215], ["O", 0.1734, 0.1419, 0.7503], ["O", 0.2388, 0.2008, 0.4547], ["B", 0.7338, 0.7725, 0.874]]}, "structure_after_r2scan": {"lattice_angstrom": [[10.88, 0.0, 0.0], [0.0, 10.88, 0.0], [0.0, 0.0, 33.213]], "sites_fractional": [["Si", 0.9841, 0.9966, 0.4019], ["Si", 0.2753, 0.276, 0.414], ["Si", 0.9584, 0.4655, 0.4196], ["Si", 0.2819, 0.7538, 0.4102], ["Si", 0.4749, 0.974, 0.4109], ["Si", 0.7527, 0.2585, 0.4071], ["Si", 0.4855, 0.503, 0.4], ["Si", 0.7946, 0.765, 0.4111], ["Si", 0.1181, 0.3764, 0.375], ["Si", 0.372, 0.1268, 0.3698], ["Si", 0.1288, 0.8676, 0.37], ["Si", 0.3746, 0.6355, 0.3605], ["Si", 0.6182, 0.3707, 0.3662], ["Si", 0.8671, 0.1298, 0.3642], ["Si", 0.6276, 0.8655, 0.3723], ["Si", 0.8779, 0.6107, 0.37], ["Si", 0.0028, 0.2539, 0.3282], ["Si", 0.2472, 0.9989, 0.3287], ["Si", 0.0013, 0.7444, 0.329], ["Si", 0.243, 0.4963, 0.3287], ["Si", 0.4962, 0.2438, 0.3268], ["Si", 0.7441, 0.9948, 0.3281], ["Si", 0.5086, 0.7559, 0.3257], ["Si", 0.7468, 0.4989, 0.3275], ["Si", 0.125, 0.125, 0.2866], ["Si", 0.375, 0.375, 0.2866], ["Si", 0.125, 0.625, 0.2866], ["Si", 0.375, 0.875, 0.2866], ["Si", 0.625, 0.125, 0.2866], ["Si", 0.875, 0.375, 0.2866], ["Si", 0.625, 0.625, 0.2866], ["Si", 0.875, 0.875, 0.2866], ["Si", 0.0, 0.0, 0.2457], ["Si", 0.25, 0.25, 0.2457], ["Si", 0.0, 0.5, 0.2457], ["Si", 0.25, 0.75, 0.2457], ["Si", 0.5, 0.0, 0.2457], ["Si", 0.75, 0.25, 0.2457], ["Si", 0.5, 0.5, 0.2457], ["Si", 0.75, 0.75, 0.2457], ["Si", 0.125, 0.375, 0.2047], ["Si", 0.375, 0.125, 0.2047], ["Si", 0.125, 0.875, 0.2047], ["Si", 0.375, 0.625, 0.2047], ["Si", 0.625, 0.375, 0.2047], ["Si", 0.875, 0.125, 0.2047], ["Si", 0.625, 0.875, 0.2047], ["Si", 0.875, 0.625, 0.2047], ["Si", 0.0, 0.25, 0.1638], ["Si", 0.25, 0.0, 0.1638], ["Si", 0.0, 0.75, 0.1638], ["Si", 0.25, 0.5, 0.1638], ["Si", 0.5, 0.25, 0.1638], ["Si", 0.75, 0.0, 0.1638], ["Si", 0.5, 0.75, 0.1638], ["Si", 0.75, 0.5, 0.1638], ["Si", 0.125, 0.125, 0.1228], ["Si", 0.375, 0.375, 0.1228], ["Si", 0.125, 0.625, 0.1228], ["Si", 0.375, 0.875, 0.1228], ["Si", 0.625, 0.125, 0.1228], ["Si", 0.875, 0.375, 0.1228], ["Si", 0.625, 0.625, 0.1228], ["Si", 0.875, 0.875, 0.1228], ["Si", 0.0042, 0.9995, 0.0826], ["Si", 0.2492, 0.249, 0.0821], ["Si", 0.9935, 0.5078, 0.081], ["Si", 0.2469, 0.7525, 0.0815], ["Si", 0.4956, 0.0011, 0.0829], ["Si", 0.7489, 0.2532, 0.0831], ["Si", 0.5034, 0.4997, 0.0821], ["Si", 0.7487, 0.7501, 0.0803], ["Si", 0.1198, 0.3769, 0.0436], ["Si", 0.3701, 0.1188, 0.0413], ["Si", 0.1263, 0.8791, 0.039], ["Si", 0.3835, 0.6348, 0.0431], ["Si", 0.6313, 0.3783, 0.0405], ["Si", 0.8777, 0.1285, 0.0452], ["Si", 0.6175, 0.8789, 0.0422], ["Si", 0.8713, 0.629, 0.0355], ["Si", 0.9822, 0.2652, 0.0036], ["Si", 0.275, 0.9741, 0.9965], ["Si", 0.9715, 0.7926, 0.9973], ["Si", 0.2796, 0.48, 0.0106], ["Si", 0.4887, 0.2588, 0.0052], ["Si", 0.7612, 0.9948, 0.0064], ["Si", 0.4844, 0.7717, 0.9981], ["Si", 0.7609, 0.4847, 0.9934], ["O", 0.5239, 0.5801, 0.6506], ["N", 0.9067, 0.6337, 0.526], ["O", 0.8081, 0.44, 0.6899], ["N", 0.1339, 0.6249, 0.659], ["O", 0.683, 0.7597, 0.7632], ["N", 0.0133, 0.8829, 0.7674], ["N", 0.3588, 0.4131, 0.4295], ["N", 0.0005, 0.8042, 0.9468], ["B", 0.6744, 0.1129, 0.5993], ["N", 0.1355, 0.3421, 0.7776], ["N", 0.4809, 0.9628, 0.5183], ["N", 0.9543, 0.9477, 0.6154], ["N", 0.1491, 0.1971, 0.8252], ["B", 0.7011, 0.2494, 0.8779], ["B", 0.2343, 0.0835, 0.6441], ["N", 0.8932, 0.619, 0.9217], ["B", 0.6818, 0.7326, 0.5806], ["O", 0.0085, 0.7848, 0.5663], ["N", 0.2304, 0.7933, 0.7804], ["N", 0.8776, 0.898, 0.422], ["N", 0.7362, 0.1709, 0.8426], ["O", 0.7295, 0.2149, 0.6143], ["O", 0.1434, 0.1104, 0.6161], ["B", 0.6068, 0.8159, 0.7353], ["B", 0.5998, 0.3011, 0.7622], ["N", 0.8634, 0.0477, 0.8927], ["O", 0.6923, 0.3718, 0.7467], ["B", 0.5251, 0.9562, 0.7879], ["N", 0.5021, 0.8983, 0.8834], ["B", 0.8758, 0.9314, 0.8741], ["N", 0.7925, 0.6045, 0.806], ["B", 0.2572, 0.5149, 0.4488], ["B", 0.8306, 0.0791, 0.8504], ["N", 0.2586, 0.638, 0.4414], ["B", 0.4879, 0.074, 0.6439], ["B", 0.9644, 0.359, 0.9538], ["B", 0.6275, 0.164, 0.8175], ["B", 0.0365, 0.4066, 0.7609], ["B", 0.3419, 0.8281, 0.791], ["B", 0.7218, 0.8994, 0.579], ["N", 0.7001, 0.5283, 0.9471], ["N", 0.1672, 0.0318, 0.8804], ["B", 0.1933, 0.9802, 0.9196], ["B", 0.5509, 0.671, 0.6751], ["N", 0.1905, 0.8483, 0.9082], ["O", 0.1918, 0.0639, 0.6824], ["N", 0.3451, 0.2305, 0.7822], ["B", 0.8767, 0.554, 0.7774], ["N", 0.8914, 0.9711, 0.8316], ["B", 0.605, 0.5397, 0.6213], ["B", 0.2401, 0.0839, 0.7203], ["N", 0.164, 0.6302, 0.8303], ["B", 0.9183, 0.2044, 0.5387], ["B", 0.9917, 0.9111, 0.8098], ["B", 0.8966, 0.7427, 0.5504], ["O", 0.1632, 0.8574, 0.6073], ["B", 0.0738, 0.3525, 0.8889], ["N", 0.4135, 0.3741, 0.8427], ["N", 0.6669, 0.6091, 0.5906], ["N", 0.5444, 0.0928, 0.605], ["N", 0.8651, 0.4734, 0.5764], ["N", 0.3685, 0.0653, 0.73], ["B", 0.0458, 0.9904, 0.4812], ["N", 0.8804, 0.3834, 0.9847], ["N", 0.8784, 0.2514, 0.5062], ["B", 0.1551, 0.7467, 0.8201], ["B", 0.8189, 0.2774, 0.4701], ["B", 0.6296, 0.6342, 0.9378], ["N", 0.5669, 0.2872, 0.8053], ["N", 0.6623, 0.6621, 0.8941], ["B", 0.1524, 0.1137, 0.4652], ["N", 0.512, 0.1882, 0.5002], ["N", 0.7365, 0.0717, 0.963], ["N", 0.8345, 0.8164, 0.8913], ["N", 0.3584, 0.0735, 0.6314], ["B", 0.357, 0.4071, 0.8801], ["N", 0.4585, 0.1329, 0.8945], ["N", 0.8373, 0.7258, 0.4609], ["O", 0.5767, 0.0549, 0.8064], ["N", 0.8636, 0.3457, 0.4324], ["N", 0.5331, 0.2195, 0.7374], ["B", 0.8933, 0.0438, 0.5896], ["B", 0.5929, 0.1562, 0.4657], ["N", 0.7058, 0.2207, 0.4555], ["N", 0.3641, 0.1272, 0.5544], ["N", 0.0997, 0.7947, 0.7142], ["B", 0.3596, 0.3989, 0.9532], ["O", 0.6172, 0.8383, 0.5938], ["O", 0.954, 0.4613, 0.7881], ["N", 0.5787, 0.7571, 0.6988], ["O", 0.4671, 0.692, 0.8548], ["B", 0.4202, 0.2934, 0.8101], ["N", 0.7834, 0.7957, 0.5607], ["B", 0.6621, 0.1771, 0.9496], ["B", 0.127, 0.8214, 0.7556], ["B", 0.7139, 0.3714, 0.7051], ["N", 0.9687, 0.1413, 0.5719], ["N", 0.1081, 0.411, 0.8522], ["O", 0.6955, 0.7839, 0.8337], ["O", 0.8746, 0.5883, 0.7371], ["B", 0.1788, 0.5264, 0.8519], ["O", 0.2828, 0.5068, 0.9565], ["B", 0.4532, 0.0886, 0.5226], ["N", 0.0842, 0.852, 0.8362], ["B", 0.8993, 0.4848, 0.7145], ["N", 0.7614, 0.0242, 0.5833], ["B", 0.5795, 0.1927, 0.6972], ["B", 0.5663, 0.6191, 0.8611], ["B", 0.1371, 0.151, 0.865], ["N", 0.5462, 0.072, 0.6822], ["N", 0.3798, 0.3678, 0.9939], ["N", 0.0511, 0.0587, 0.4436], ["N", 0.742, 0.218, 0.9174], ["N", 0.4448, 0.8686, 0.8098], ["B", 0.9317, 0.9387, 0.6562], ["N", 0.2761, 0.5127, 0.8844], ["B", 0.7412, 0.5276, 0.8386], ["N", 0.6635, 0.4234, 0.616], ["B", 0.1228, 0.3258, 0.8202], ["N", 0.5467, 0.9319, 0.745], ["B", 0.2947, 0.241, 0.55], ["B", 0.5557, 0.3882, 0.8423], ["N", 0.3916, 0.3443, 0.9171], ["N", 0.5526, 0.0705, 0.4372], ["B", 0.1142, 0.7597, 0.9276], ["B", 0.7223, 0.7171, 0.7989], ["B", 0.4152, 0.0977, 0.5922], ["B", 0.4708, 0.4474, 0.4543], ["B", 0.9868, 0.8761, 0.724], ["B", 0.7789, 0.5549, 0.9072], ["B", 0.9442, 0.5199, 0.5475], ["O", 0.2109, 0.0347, 0.9562], ["O", 0.3604, 0.3333, 0.53], ["N", 0.3432, 0.8055, 0.5593], ["N", 0.6052, 0.518, 0.8374], ["B", 0.6787, 0.3092, 0.6359], ["N", 0.5408, 0.2173, 0.9587], ["B", 0.8975, 0.844, 0.4614], ["B", 0.4162, 0.8825, 0.5382], ["B", 0.4646, 0.2302, 0.9209], ["O", 0.1855, 0.4438, 0.4729], ["B", 0.4138, 0.1724, 0.7511], ["B", 0.748, 0.4948, 0.5894], ["O", 0.0862, 0.229, 0.8941], ["B", 0.1213, 0.7068, 0.6864], ["N", 0.3751, 0.867, 0.9857], ["O", 0.9729, 0.8935, 0.4909], ["N", 0.1715, 0.2661, 0.5626], ["B", 0.008, 0.5573, 0.9233], ["B", 0.4846, 0.0124, 0.7166], ["O", 0.5526, 0.7007, 0.961], ["B", 0.2531, 0.8289, 0.5831], ["N", 0.1504, 0.4616, 0.6012], ["B", 0.2025, 0.2133, 0.7804], ["B", 0.7987, 0.1015, 0.9247], ["B", 0.1423, 0.5404, 0.6297], ["O", 0.803, 0.4848, 0.8717], ["B", 0.2302, 0.5561, 0.9204], ["B", 0.9033, 0.629, 0.4836], ["O", 0.141, 0.048, 0.5021], ["B", 0.0774, 0.4802, 0.4919], ["O", 0.8498, 0.8783, 0.9987], ["N", 0.0183, 0.4217, 0.9217], ["B", 0.0388, 0.8617, 0.596], ["O", 0.5154, 0.4102, 0.4885], ["B", 0.4629, 0.3072, 0.5082], ["B", 0.4811, 0.0161, 0.8895], ["B", 0.1005, 0.1727, 0.5842], ["N", 0.9849, 0.5375, 0.4651], ["N", 0.0579, 0.4612, 0.5334], ["N", 0.9121, 0.923, 0.694], ["O", 0.6125, 0.3338, 0.8764], ["N", 0.6477, 0.2912, 0.6783], ["B", 0.4719, 0.8201, 0.8529], ["O", 0.0039, 0.4173, 0.7205], ["O", 0.3735, 0.8679, 0.4245], ["B", 0.1442, 0.9055, 0.87], ["N", 0.1216, 0.628, 0.9263], ["B", 0.1296, 0.399, 0.5654], ["B", 0.9032, 0.7501, 0.9211], ["O", 0.1658, 0.13, 0.7491], ["O", 0.2374, 0.1975, 0.4548], ["B", 0.7289, 0.7614, 0.8733]]}, "definitions": "The barrier for holes is the channel's valence edge less the insulator's, and that for electrons is the insulator's conduction edge less the channel's. By our own rule, the glass's valence edge passes over one filled level for every 20 anions, which in oxides usually puts it 0.2 to 0.7 eV under the highest, and with nitrogen can put it further. Its conduction edge passes over up to as many empty levels that are spread over fewer than ten atoms.", "notes_on_the_results": {"why_null": "Most of this design's stacks have no gap, so charge can cross their interfaces and pin the line-up. The mean barriers are left null, as are those of each stack with no gap."}, "run_times": ["r²SCAN and HSE06 on the channel's crystal in our DFT code (8 atoms): 26 s on 16 vCPUs (Intel Xeon).", "melt, quench and vibrations of the glass with PET-MAD, 6 runs (150 atoms): 3,141 to 7,347 s each on 4 vCPUs (AMD EPYC).", "r²SCAN relaxation of the glass in our DFT code, 6 runs (150 atoms): 185 to 853 s each on 16 vCPUs (AMD EPYC, Intel Xeon).", "levels of the glass in our DFT code, once with HSE06 and twice with dielectric-dependent PBE0, 6 runs (150 atoms): 237 to 1,122 s each on 16 vCPUs (AMD EPYC, Intel Xeon).", "melt and quench of the insulator on the channel with PET-MAD, 10 runs (271 atoms): 651 to 1,936 s each on 16 vCPUs (AMD EPYC, Intel Xeon).", "r²SCAN relaxation of the stack in our DFT code, 10 runs (271 atoms): 201 to 418 s each on 16 vCPUs (Intel Xeon)."]}